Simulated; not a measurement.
{"material": "Bi on 6H-SiC(000-1)", "family": "contacts to silicon carbide", "design": {"semiconductor": "6H-SiC", "face": "(000-1)", "contact": "Bi"}, "name": "Bi on 6H-SiC(000-1)", "semiconductor": "6H-SiC", "semiconductor_face": "(000-1)", "contact": "Bi", "contact_structure": "arsenic type", "contact_space_group": "R-3m", "spin": "none, so any magnetic order is left out", "terminating_element": null, "segregated_element": null, "method": "Periodic cells of alternating semiconductor and contact, each with two interfaces and its own orientation of the contact, which takes the strain. The learned potential PET-MAD chose each cell's endings and arrangement. Our DFT code then relaxed all but the semiconductor's middle in r²SCAN (PAW, 480 eV). A barrier joins r²SCAN's Fermi level to the bulk's HSE06 band edges through the electrostatic potential in that middle, with spin–orbit coupling in the valence edge. It is the named face's, and the interface energy is the mean of that face's and the opposite one's. The interface energy is against the bulk semiconductor and the strained contact, whose strain energy is the learned potential's, at the chemical potentials given, which are in the middle of any range that is left free, and against the pure element for any added atoms. That with no reservoir has each cell at the potentials that favour it least, of those that the two crystals allow. A relaxation has settled once its forces are under 0.12 eV/Å and the next step promises under 0.03 eV, or once they are under 0.35 eV/Å and two steps have gained under 0.03 eV.", "check_against_measurements": {"summary": "This method failed its comparison with measurements on such contacts. Against 8 published barriers of cleanly laid or reacted contacts on bare 6H-SiC, it was 0.39 eV off (root mean square), and 0.18 eV too high on average. Seven more, on oxygen-covered 3C-SiC, were 0.71 eV too low. Over all 15, the difference between two contacts was 0.51 eV off, which is worse than the 0.41 eV of predicting none, and had the right sign in only 12 of 23 pairs that differ by 0.2 eV or more. Most compounds, and interface energies, are unchecked. The calculated gaps are 0.11 to 0.14 eV under the measured ones in Hara's thesis (Kyoto University). So these values are this method's, and aren't known to be a real contact's.", "properties": {}}, "notes": ["on this polar face the barrier is rough, as the potential's slope in the semiconductor's middle is followed in a straight line to the face", "every interface is clean and at 0 K; the search lets the outer 3 to 4 Å of each crystal mix, which for a reactive metal can take up most or all of the contact, as that may be only 11 Å thick", "the search is short and can miss the lowest arrangement, and the barriers have no image lowering or band bending", "the k-mesh is shifted to leave out the zone's centre, so states at a band's very edge aren't sampled; a negative barrier means that the Fermi level lies in the band, and its size is rough", "VASP supplied the band edges' small steps from the k-mesh to the true extrema, and the spin–orbit shift", "the search could add or remove outer atoms, so the element that meets the contact needn't be the one that usually ends this face"], "electron_barrier_eV": 2.02, "hole_barrier_eV": 0.89, "hse06_band_gap_eV": 2.91, "interface_energy_J_per_m2": 1.83, "interface_energy_with_no_reservoir_J_per_m2": 1.93, "values_are": "means over the cells", "cells_without_a_result": 0, "barrier_standard_error_eV": 0.16, "barrier_standard_error_is": "from the 0.27 eV by which such a contact's cells usually scatter", "chemical_potentials_against_the_elements_eV": {"Si": -0.36, "C": -0.36, "Bi": 0.0}, "cells": [{"contact_face": "(10-11)", "contact_strains_percent": [3.7, -6.2], "area_angstrom2": 57.4, "formula": "C56Bi19Si62", "electron_barrier_eV": 2.22, "hole_barrier_eV": 0.69, "interface_energy_J_per_m2": 1.8, "rough_electron_barrier_at_the_opposite_face_eV": 1.1, "k_mesh": [4, 4, 1], "largest_force_eV_per_angstrom": 0.098, "relaxation_settled": true, "thickest_mixed_layer_angstrom": 0.0, "contact_atoms": 19, "contact_atoms_over_3.6_angstrom_from_the_semiconductors": 12, "structure_from_the_learned_potential": {"lattice_angstrom": [[6.153, 5.329, 0.0], [-7.692, 2.664, 0.0], [1.511, 2.651, 35.789]], "species": ["Bi", "Bi", "Bi", "Bi", "Bi", "Si", "Si", "Si", "Si", "Si", "Si", "Si", "C", "C", "C", "C", "C", "C", "C", "Si", "Si", "Si", "Si", "Si", "Si", "Si", "C", "C", "C", "C", "C", "C", "C", "Si", "Si", "Si", "Si", "Si", "Si", "Si", "C", "C", "C", "C", "C", "C", "C", "Si", "Si", "Si", "Si", "Si", "Si", "Si", "C", "C", "C", "C", "C", "C", "C", "Si", "Si", "Si", "Si", "Si", "Si", "Si", "C", "C", "C", "C", "C", "C", "C", "Si", "Si", "Si", "Si", "Si", "Si", "Si", "C", "C", "C", "C", "C", "C", "C", "Si", "Si", "Si", "Si", "Si", "Si", "Si", "C", "C", "C", "C", "C", "C", "C", "Si", "Si", "Si", "Si", "Si", "Si", "Si", "C", "C", "C", "C", "C", "C", "C", "Si", "Si", "Si", "Si", "Si", "Si", "Bi", "Bi", "Bi", "Bi", "Bi", "Bi", "Bi", "Bi", "Bi", "Bi", "Bi", "Bi", "Bi", "Bi"], "cartesian_positions_angstrom": [[-1.539, 4.439, -13.157], [-0.18, 1.605, -13.112], [0.238, 7.028, -13.112], [-4.678, 4.685, -13.112], [3.068, 5.315, -12.715], [-1.538, 4.442, -10.455], [-0.01, 1.764, -10.401], [0.016, 7.105, -10.401], [-4.622, 4.458, -10.4], [-3.079, 1.718, -10.38], [1.592, 4.471, -10.376], [4.563, 4.473, -10.376], [-1.554, 6.226, -9.824], [0.014, 3.563, -9.824], [-3.076, 3.539, -9.822], [-6.154, 3.554, -9.78], [-1.531, 0.897, -9.709], [1.528, 6.224, -9.707], [3.078, 3.544, -9.705], [-1.546, 6.22, -7.894], [0.005, 3.56, -7.894], [-3.073, 3.548, -7.893], [-6.153, 3.554, -7.875], [-1.535, 0.89, -7.84], [1.537, 6.222, -7.839], [3.076, 3.552, -7.838], [-1.533, 2.674, -7.262], [-3.071, 5.322, -7.261], [-0.009, 5.331, -7.262], [1.53, 2.664, -7.252], [-1.533, 7.988, -7.253], [-4.611, 2.674, -7.253], [3.077, 5.331, -7.232], [-4.612, 2.67, -5.35], [-3.072, 5.326, -5.354], [-1.536, 2.67, -5.354], [-0.004, 5.329, -5.354], [0.004, -0.003, -5.35], [1.534, 2.665, -5.35], [3.078, 5.33, -5.34], [-6.152, 3.553, -4.724], [3.078, 3.549, -4.725], [-3.074, 3.553, -4.723], [-1.539, 6.216, -4.723], [-1.535, 0.891, -4.725], [-0.0, 3.555, -4.723], [1.536, 6.219, -4.725], [-6.153, 3.553, -2.831], [3.077, 3.553, -2.831], [-3.077, 3.553, -2.831], [-1.538, 6.217, -2.831], [-1.538, 0.888, -2.831], [0.0, 3.553, -2.831], [1.538, 6.217, -2.831], [0.0, 1.776, -2.204], [1.538, 4.441, -2.204], [-4.615, 4.441, -2.204], [4.615, 4.441, -2.204], [-3.077, 1.776, -2.204], [-1.538, 4.441, -2.204], [0.0, 7.105, -2.204], [0.0, 1.776, -0.317], [1.538, 4.441, -0.317], [-4.615, 4.441, -0.317], [4.615, 4.441, -0.317], [-3.077, 1.776, -0.317], [-1.538, 4.441, -0.317], [0.0, 7.105, -0.317], [-4.615, 2.664, 0.307], [-3.077, 5.329, 0.307], [-1.538, 2.664, 0.307], [0.0, 5.329, 0.307], [0.0, 0.0, 0.307], [1.538, 2.664, 0.307], [3.077, 5.329, 0.307], [-4.615, 2.664, 2.2], [-3.077, 5.329, 2.2], [-1.538, 2.664, 2.2], [0.0, 5.329, 2.2], [0.0, 0.0, 2.2], [1.538, 2.664, 2.2], [3.077, 5.329, 2.2], [0.0, 1.776, 2.831], [1.538, 4.441, 2.831], [-4.615, 4.441, 2.831], [4.615, 4.441, 2.831], [-3.077, 1.776, 2.831], [-1.538, 4.441, 2.831], [0.0, 7.105, 2.831], [0.006, 1.772, 4.715], [1.549, 4.44, 4.726], [-4.621, 4.446, 4.725], [4.61, 4.428, 4.725], [-3.081, 1.77, 4.715], [-1.539, 4.444, 4.716], [-0.0, 7.103, 4.74], [-6.145, 3.552, 5.377], [3.076, 3.549, 5.392], [-3.086, 3.554, 5.304], [-1.545, 6.221, 5.377], [-1.536, 0.874, 5.302], [0.009, 3.557, 5.303], [1.536, 6.207, 5.378], [-1.528, 0.926, 7.184], [-0.044, 3.539, 7.186], [-3.048, 3.519, 7.186], [-1.559, 6.23, 7.289], [-6.129, 3.558, 7.289], [1.533, 6.188, 7.29], [3.076, 3.55, 7.327], [-1.539, 2.66, 7.711], [-0.041, 5.303, 7.877], [0.0, 0.042, 7.875], [-4.576, 2.637, 7.878], [1.5, 2.691, 7.882], [3.12, 5.343, 7.884], [-3.084, 5.279, 7.884], [-0.213, 0.597, 9.689], [0.912, 2.775, 9.694], [-0.414, 4.84, 9.693], [3.492, 5.813, 9.695], [-2.863, 4.724, 9.697], [-3.99, 2.544, 9.693], [3.076, 3.548, 11.262], [-0.001, 7.1, 11.269], [-2.065, 5.331, 13.946], [2.551, 6.225, 13.945], [1.007, 1.782, 13.944], [0.515, 4.456, 15.463], [-4.134, 3.565, 15.464], [5.117, 5.316, 15.463], [-1.562, 2.661, 17.926], [-6.18, 1.771, 17.937], [3.05, 3.549, 17.942], [-2.069, 5.312, 19.451], [0.989, 1.768, 19.45], [2.545, 6.229, 19.45]]}, "structure_relaxed_in_r2scan": {"lattice_angstrom": [[6.153, 5.329, 0.0], [-7.692, 2.664, 0.0], [1.543, 2.595, 35.702]], "species": ["Bi", "Bi", "Bi", "Bi", "Bi", "Si", "Si", "Si", "Si", "Si", "Si", "Si", "C", "C", "C", "C", "C", "C", "C", "Si", "Si", "Si", "Si", "Si", "Si", "Si", "C", "C", "C", "C", "C", "C", "C", "Si", "Si", "Si", "Si", "Si", "Si", "Si", "C", "C", "C", "C", "C", "C", "C", "Si", "Si", "Si", "Si", "Si", "Si", "Si", "C", "C", "C", "C", "C", "C", "C", "Si", "Si", "Si", "Si", "Si", "Si", "Si", "C", "C", "C", "C", "C", "C", "C", "Si", "Si", "Si", "Si", "Si", "Si", "Si", "C", "C", "C", "C", "C", "C", "C", "Si", "Si", "Si", "Si", "Si", "Si", "Si", "C", "C", "C", "C", "C", "C", "C", "Si", "Si", "Si", "Si", "Si", "Si", "Si", "C", "C", "C", "C", "C", "C", "C", "Si", "Si", "Si", "Si", "Si", "Si", "Bi", "Bi", "Bi", "Bi", "Bi", "Bi", "Bi", "Bi", "Bi", "Bi", "Bi", "Bi", "Bi", "Bi"], "cartesian_positions_angstrom": [[-1.475, 4.464, -13.151], [-0.143, 1.602, -13.136], [0.218, 7.013, -13.118], [-4.671, 4.655, -13.134], [2.977, 5.252, -12.659], [-1.534, 4.446, -10.444], [-0.007, 1.763, -10.396], [0.014, 7.104, -10.392], [-4.618, 4.456, -10.391], [-3.078, 1.723, -10.384], [1.589, 4.47, -10.376], [4.562, 4.472, -10.387], [-1.554, 6.227, -9.824], [0.015, 3.559, -9.825], [-3.073, 3.539, -9.825], [-6.151, 3.552, -9.781], [-1.527, 0.899, -9.718], [1.526, 6.225, -9.71], [3.076, 3.538, -9.706], [-1.545, 6.221, -7.895], [0.006, 3.556, -7.896], [-3.073, 3.548, -7.894], [-6.152, 3.554, -7.875], [-1.532, 0.892, -7.849], [1.535, 6.223, -7.843], [3.076, 3.547, -7.842], [-1.534, 2.674, -7.258], [-3.07, 5.322, -7.256], [-0.009, 5.328, -7.258], [1.53, 2.662, -7.246], [-1.532, 7.989, -7.249], [-4.611, 2.675, -7.248], [3.079, 5.33, -7.235], [-4.613, 2.67, -5.35], [-3.073, 5.325, -5.354], [-1.537, 2.67, -5.355], [-0.005, 5.328, -5.354], [0.003, -0.003, -5.351], [1.533, 2.664, -5.35], [3.078, 5.33, -5.345], [-6.153, 3.553, -4.723], [3.078, 3.55, -4.726], [-3.074, 3.553, -4.722], [-1.539, 6.217, -4.723], [-1.535, 0.891, -4.726], [-0.001, 3.555, -4.723], [1.536, 6.219, -4.726], [-6.153, 3.553, -2.831], [3.077, 3.553, -2.831], [-3.077, 3.553, -2.831], [-1.538, 6.217, -2.831], [-1.538, 0.888, -2.831], [0.0, 3.553, -2.831], [1.538, 6.217, -2.831], [0.0, 1.776, -2.204], [1.538, 4.441, -2.204], [-4.615, 4.441, -2.204], [4.615, 4.441, -2.204], [-3.077, 1.776, -2.204], [-1.538, 4.441, -2.204], [0.0, 7.105, -2.204], [0.0, 1.776, -0.317], [1.538, 4.441, -0.317], [-4.615, 4.441, -0.317], [4.615, 4.441, -0.317], [-3.077, 1.776, -0.317], [-1.538, 4.441, -0.317], [0.0, 7.105, -0.317], [-4.615, 2.664, 0.307], [-3.077, 5.329, 0.307], [-1.538, 2.664, 0.307], [0.0, 5.329, 0.307], [0.0, 0.0, 0.307], [1.538, 2.664, 0.307], [3.077, 5.329, 0.307], [-4.615, 2.664, 2.2], [-3.077, 5.329, 2.2], [-1.538, 2.664, 2.2], [0.0, 5.329, 2.2], [0.0, 0.0, 2.2], [1.538, 2.664, 2.2], [3.077, 5.329, 2.2], [0.0, 1.776, 2.831], [1.538, 4.441, 2.831], [-4.615, 4.441, 2.831], [4.615, 4.441, 2.831], [-3.077, 1.776, 2.831], [-1.538, 4.441, 2.831], [0.0, 7.105, 2.831], [0.006, 1.774, 4.717], [1.549, 4.441, 4.727], [-4.62, 4.451, 4.728], [4.612, 4.433, 4.728], [-3.082, 1.772, 4.718], [-1.539, 4.448, 4.718], [0.0, 7.106, 4.742], [-6.144, 3.556, 5.371], [3.078, 3.554, 5.389], [-3.084, 3.555, 5.306], [-1.543, 6.224, 5.373], [-1.537, 0.881, 5.304], [0.006, 3.558, 5.304], [1.536, 6.208, 5.372], [-1.528, 0.917, 7.18], [-0.029, 3.549, 7.18], [-3.058, 3.53, 7.184], [-1.557, 6.233, 7.287], [-6.134, 3.562, 7.284], [1.534, 6.195, 7.284], [3.078, 3.554, 7.322], [-1.538, 2.665, 7.713], [-0.037, 5.308, 7.875], [-0.002, 0.043, 7.876], [-4.581, 2.644, 7.874], [1.503, 2.695, 7.879], [3.119, 5.348, 7.88], [-3.084, 5.283, 7.884], [-0.221, 0.601, 9.695], [0.923, 2.773, 9.699], [-0.408, 4.834, 9.693], [3.477, 5.827, 9.698], [-2.867, 4.742, 9.706], [-3.999, 2.558, 9.694], [3.076, 3.572, 11.251], [-0.01, 7.105, 11.243], [-2.073, 5.36, 13.877], [2.524, 6.248, 13.877], [1.009, 1.784, 13.868], [0.5, 4.485, 15.419], [-4.15, 3.598, 15.428], [5.102, 5.351, 15.422], [-1.556, 2.602, 17.895], [-6.176, 1.715, 17.904], [3.067, 3.5, 17.943], [-2.047, 5.254, 19.48], [0.975, 1.722, 19.466], [2.55, 6.195, 19.476]]}}, {"contact_face": "(0001)", "contact_strains_percent": [1.9, 1.9], "area_angstrom2": 73.8, "formula": "C81Bi30Si81", "electron_barrier_eV": 1.72, "hole_barrier_eV": 1.19, "interface_energy_J_per_m2": 1.86, "rough_electron_barrier_at_the_opposite_face_eV": 0.81, "k_mesh": [4, 4, 1], "largest_force_eV_per_angstrom": 0.092, "relaxation_settled": true, "thickest_mixed_layer_angstrom": 0.0, "contact_atoms": 30, "contact_atoms_over_3.6_angstrom_from_the_semiconductors": 16, "structure_from_the_learned_potential": {"lattice_angstrom": [[9.23, 0.0, 0.0], [4.615, 7.993, 0.0], [0.742, -2.295, 38.481]], "species": ["Bi", "Bi", "Bi", "Bi", "Bi", "Bi", "Bi", "Si", "Si", "Si", "Si", "Si", "Si", "Si", "Si", "Si", "C", "C", "C", "C", "C", "C", "C", "C", "C", "Si", "Si", "Si", "Si", "Si", "Si", "Si", "Si", "Si", "C", "C", "C", "C", "C", "C", "C", "C", "C", "Si", "Si", "Si", "Si", "Si", "Si", "Si", "Si", "Si", "C", "C", "C", "C", "C", "C", "C", "C", "C", "Si", "Si", "Si", "Si", "Si", "Si", "Si", "Si", "Si", "C", "C", "C", "C", "C", "C", "C", "C", "C", "Si", "Si", "Si", "Si", "Si", "Si", "Si", "Si", "Si", "C", "C", "C", "C", "C", "C", "C", "C", "C", "Si", "Si", "Si", "Si", "Si", "Si", "Si", "Si", "Si", "C", "C", "C", "C", "C", "C", "C", "C", "C", "Si", "Si", "Si", "Si", "Si", "Si", "Si", "Si", "Si", "C", "C", "C", "C", "C", "C", "C", "C", "C", "Si", "Si", "Si", "Si", "Si", "Si", "Si", "Si", "Si", "C", "C", "C", "C", "C", "C", "C", "C", "C", "Si", "Si", "Si", "Si", "Si", "Si", "Si", "Si", "Si", "C", "C", "C", "C", "C", "C", "C", "C", "C", "Bi", "Bi", "Bi", "Bi", "Bi", "Bi", "Bi", "Bi", "Bi", "Bi", "Bi", "Bi", "Bi", "Bi", "Bi", "Bi", "Bi", "Bi", "Bi", "Bi", "Bi", "Bi", "Bi"], "cartesian_positions_angstrom": [[9.419, 7.097, -13.132], [7.587, 4.607, -13.132], [10.658, 4.269, -13.13], [2.995, 1.611, -13.094], [4.503, 4.616, -13.091], [6.351, 1.771, -13.09], [4.607, 7.99, -12.697], [9.247, 7.115, -10.426], [10.765, 4.423, -10.425], [7.675, 4.453, -10.426], [4.603, 4.456, -10.377], [6.17, 1.78, -10.376], [3.071, 1.762, -10.377], [9.227, 1.714, -10.381], [6.1, 7.14, -10.378], [12.363, 7.136, -10.377], [9.215, 3.538, -9.822], [10.79, 6.215, -9.823], [7.684, 6.239, -9.823], [6.148, 3.563, -9.78], [3.07, 3.547, -9.78], [4.624, 0.889, -9.78], [7.684, 0.894, -9.704], [4.617, 6.211, -9.704], [1.545, 0.896, -9.707], [9.225, 3.547, -7.895], [10.778, 6.218, -7.896], [7.688, 6.227, -7.896], [4.619, 0.886, -7.873], [3.072, 3.553, -7.873], [6.155, 3.559, -7.873], [7.69, 0.89, -7.834], [4.617, 6.217, -7.834], [1.54, 0.892, -7.836], [9.231, 5.331, -7.291], [4.615, 2.666, -7.262], [10.765, 7.986, -7.252], [12.303, 5.326, -7.252], [7.69, 2.672, -7.252], [7.698, 7.993, -7.252], [6.163, 5.331, -7.252], [10.763, 2.673, -7.252], [4.616, 7.995, -7.231], [0.002, 0.001, -5.338], [1.537, 2.67, -5.349], [3.074, 5.328, -5.349], [3.081, -0.001, -5.349], [4.616, 2.665, -5.353], [6.16, 5.33, -5.349], [6.152, -0.003, -5.349], [7.693, 2.669, -5.349], [9.231, 5.33, -5.366], [7.69, 0.89, -4.723], [9.23, 3.557, -4.726], [10.766, 6.215, -4.726], [1.541, 0.89, -4.723], [3.078, 3.552, -4.725], [4.616, 6.215, -4.723], [4.616, 0.889, -4.725], [6.153, 3.554, -4.725], [7.697, 6.217, -4.726], [7.692, 0.888, -2.831], [9.23, 3.553, -2.831], [10.768, 6.217, -2.831], [1.538, 0.888, -2.831], [3.077, 3.553, -2.831], [4.615, 6.217, -2.831], [4.615, 0.888, -2.831], [6.153, 3.553, -2.831], [7.692, 6.217, -2.831], [6.153, 1.776, -2.204], [7.692, 4.441, -2.204], [9.23, 7.105, -2.204], [9.23, 1.776, -2.204], [10.768, 4.441, -2.204], [12.307, 7.105, -2.204], [3.077, 1.776, -2.204], [4.615, 4.441, -2.204], [6.153, 7.105, -2.204], [6.153, 1.776, -0.317], [7.692, 4.441, -0.317], [9.23, 7.105, -0.317], [9.23, 1.776, -0.317], [10.768, 4.441, -0.317], [12.307, 7.105, -0.317], [3.077, 1.776, -0.317], [4.615, 4.441, -0.317], [6.153, 7.105, -0.317], [0.0, 0.0, 0.307], [1.538, 2.664, 0.307], [3.077, 5.329, 0.307], [3.077, 0.0, 0.307], [4.615, 2.664, 0.307], [6.153, 5.329, 0.307], [6.153, 0.0, 0.307], [7.692, 2.664, 0.307], [9.23, 5.329, 0.307], [0.0, 0.0, 2.2], [1.538, 2.664, 2.2], [3.077, 5.329, 2.2], [3.077, 0.0, 2.2], [4.615, 2.664, 2.2], [6.153, 5.329, 2.2], [6.153, 0.0, 2.2], [7.692, 2.664, 2.2], [9.23, 5.329, 2.2], [6.153, 1.776, 2.831], [7.692, 4.441, 2.831], [9.23, 7.105, 2.831], [9.23, 1.776, 2.831], [10.768, 4.441, 2.831], [12.307, 7.105, 2.831], [3.077, 1.776, 2.831], [4.615, 4.441, 2.831], [6.153, 7.105, 2.831], [6.152, 1.778, 4.725], [7.692, 4.438, 4.733], [9.226, 7.103, 4.725], [9.23, 1.778, 4.725], [10.766, 4.437, 4.725], [12.307, 7.103, 4.723], [3.077, 1.774, 4.714], [4.617, 4.436, 4.725], [6.157, 7.103, 4.725], [7.691, 0.891, 5.34], [9.229, 3.552, 5.366], [10.763, 6.213, 5.34], [1.544, 0.89, 5.34], [3.076, 3.543, 5.34], [4.621, 6.212, 5.34], [4.61, 0.889, 5.34], [6.155, 3.552, 5.366], [7.691, 6.212, 5.366], [3.077, 3.542, 7.23], [1.544, 0.888, 7.229], [4.609, 0.888, 7.23], [10.762, 6.21, 7.231], [4.622, 6.209, 7.231], [7.692, 0.893, 7.23], [7.692, 6.21, 7.273], [9.227, 3.551, 7.273], [6.156, 3.551, 7.273], [3.076, 5.316, 7.808], [6.145, 0.001, 7.807], [0.008, 0.001, 7.806], [1.54, 2.66, 7.87], [3.076, -0.002, 7.871], [4.614, 2.66, 7.87], [9.235, 5.328, 7.906], [7.692, 2.655, 7.906], [6.148, 5.328, 7.906], [3.077, 5.323, 9.698], [6.152, -0.004, 9.697], [0.001, -0.003, 9.695], [1.541, 2.659, 9.782], [3.077, -0.0, 9.783], [4.613, 2.659, 9.782], [7.692, 2.63, 9.851], [9.257, 5.341, 9.85], [6.128, 5.341, 9.851], [7.692, 0.815, 10.304], [10.828, 6.246, 10.302], [4.557, 6.247, 10.302], [4.625, 0.878, 10.346], [3.077, 3.559, 10.346], [1.527, 0.878, 10.345], [9.237, 3.545, 10.403], [6.147, 3.545, 10.403], [7.692, 6.221, 10.404], [12.314, 7.103, 12.182], [4.771, 0.795, 12.668], [3.082, 3.721, 12.672], [1.374, 0.788, 12.67], [9.242, 3.55, 12.739], [6.151, 3.544, 12.74], [7.696, 6.223, 12.742], [0.786, 0.378, 16.328], [3.091, 4.373, 16.334], [5.393, 0.379, 16.331], [7.702, 4.374, 16.346], [5.394, 3.04, 17.886], [7.705, 7.042, 17.884], [10.014, 3.041, 17.884], [12.32, 7.041, 17.879], [7.712, 1.713, 20.39], [10.014, 5.686, 20.39], [3.068, 1.707, 20.397], [5.39, 5.7, 20.376], [3.1, 4.371, 21.954], [0.768, 0.354, 21.953], [7.692, 4.382, 21.947], [5.395, 0.37, 21.915]]}, "structure_relaxed_in_r2scan": {"lattice_angstrom": [[9.23, 0.0, 0.0], [4.615, 7.993, 0.0], [0.647, -2.25, 38.5]], "species": ["Bi", "Bi", "Bi", "Bi", "Bi", "Bi", "Bi", "Si", "Si", "Si", "Si", "Si", "Si", "Si", "Si", "Si", "C", "C", "C", "C", "C", "C", "C", "C", "C", "Si", "Si", "Si", "Si", "Si", "Si", "Si", "Si", "Si", "C", "C", "C", "C", "C", "C", "C", "C", "C", "Si", "Si", "Si", "Si", "Si", "Si", "Si", "Si", "Si", "C", "C", "C", "C", "C", "C", "C", "C", "C", "Si", "Si", "Si", "Si", "Si", "Si", "Si", "Si", "Si", "C", "C", "C", "C", "C", "C", "C", "C", "C", "Si", "Si", "Si", "Si", "Si", "Si", "Si", "Si", "Si", "C", "C", "C", "C", "C", "C", "C", "C", "C", "Si", "Si", "Si", "Si", "Si", "Si", "Si", "Si", "Si", "C", "C", "C", "C", "C", "C", "C", "C", "C", "Si", "Si", "Si", "Si", "Si", "Si", "Si", "Si", "Si", "C", "C", "C", "C", "C", "C", "C", "C", "C", "Si", "Si", "Si", "Si", "Si", "Si", "Si", "Si", "Si", "C", "C", "C", "C", "C", "C", "C", "C", "C", "Si", "Si", "Si", "Si", "Si", "Si", "Si", "Si", "Si", "C", "C", "C", "C", "C", "C", "C", "C", "C", "Bi", "Bi", "Bi", "Bi", "Bi", "Bi", "Bi", "Bi", "Bi", "Bi", "Bi", "Bi", "Bi", "Bi", "Bi", "Bi", "Bi", "Bi", "Bi", "Bi", "Bi", "Bi", "Bi"], "cartesian_positions_angstrom": [[9.497, 7.345, -13.139], [7.522, 4.961, -13.087], [10.602, 4.447, -13.171], [2.755, 1.649, -13.101], [4.532, 4.183, -13.131], [6.678, 1.911, -13.054], [4.603, 7.902, -12.651], [9.252, 7.138, -10.429], [10.759, 4.435, -10.437], [7.674, 4.47, -10.422], [4.605, 4.418, -10.381], [6.193, 1.789, -10.375], [3.049, 1.762, -10.379], [9.217, 1.696, -10.394], [6.106, 7.113, -10.373], [12.363, 7.122, -10.369], [9.212, 3.527, -9.843], [10.785, 6.22, -9.817], [7.699, 6.249, -9.799], [6.16, 3.564, -9.765], [3.054, 3.544, -9.78], [4.625, 0.91, -9.789], [7.683, 0.878, -9.694], [4.617, 6.178, -9.713], [1.539, 0.88, -9.707], [9.221, 3.537, -7.905], [10.778, 6.218, -7.895], [7.693, 6.232, -7.888], [4.618, 0.894, -7.879], [3.065, 3.55, -7.876], [6.158, 3.559, -7.869], [7.689, 0.882, -7.833], [4.617, 6.201, -7.84], [1.539, 0.885, -7.84], [9.232, 5.323, -7.29], [4.613, 2.67, -7.257], [10.76, 7.986, -7.247], [12.299, 5.321, -7.245], [7.69, 2.665, -7.244], [7.7, 7.997, -7.243], [6.166, 5.33, -7.243], [10.758, 2.666, -7.25], [4.615, 7.983, -7.228], [-0.0, -0.004, -5.34], [1.534, 2.666, -5.351], [3.072, 5.326, -5.349], [3.081, 0.0, -5.349], [4.614, 2.666, -5.354], [6.159, 5.329, -5.348], [6.148, -0.004, -5.35], [7.692, 2.667, -5.348], [9.231, 5.326, -5.368], [7.689, 0.887, -4.723], [9.229, 3.555, -4.725], [10.765, 6.214, -4.725], [1.539, 0.888, -4.722], [3.075, 3.551, -4.724], [4.615, 6.212, -4.721], [4.616, 0.89, -4.722], [6.153, 3.552, -4.723], [7.697, 6.216, -4.726], [7.692, 0.888, -2.831], [9.23, 3.553, -2.831], [10.768, 6.217, -2.831], [1.538, 0.888, -2.831], [3.077, 3.553, -2.831], [4.615, 6.217, -2.831], [4.615, 0.888, -2.831], [6.153, 3.553, -2.831], [7.692, 6.217, -2.831], [6.153, 1.776, -2.204], [7.692, 4.441, -2.204], [9.23, 7.105, -2.204], [9.23, 1.776, -2.204], [10.768, 4.441, -2.204], [12.307, 7.105, -2.204], [3.077, 1.776, -2.204], [4.615, 4.441, -2.204], [6.153, 7.105, -2.204], [6.153, 1.776, -0.317], [7.692, 4.441, -0.317], [9.23, 7.105, -0.317], [9.23, 1.776, -0.317], [10.768, 4.441, -0.317], [12.307, 7.105, -0.317], [3.077, 1.776, -0.317], [4.615, 4.441, -0.317], [6.153, 7.105, -0.317], [0.0, 0.0, 0.307], [1.538, 2.664, 0.307], [3.077, 5.329, 0.307], [3.077, 0.0, 0.307], [4.615, 2.664, 0.307], [6.153, 5.329, 0.307], [6.153, 0.0, 0.307], [7.692, 2.664, 0.307], [9.23, 5.329, 0.307], [0.0, 0.0, 2.2], [1.538, 2.664, 2.2], [3.077, 5.329, 2.2], [3.077, 0.0, 2.2], [4.615, 2.664, 2.2], [6.153, 5.329, 2.2], [6.153, 0.0, 2.2], [7.692, 2.664, 2.2], [9.23, 5.329, 2.2], [6.153, 1.776, 2.831], [7.692, 4.441, 2.831], [9.23, 7.105, 2.831], [9.23, 1.776, 2.831], [10.768, 4.441, 2.831], [12.307, 7.105, 2.831], [3.077, 1.776, 2.831], [4.615, 4.441, 2.831], [6.153, 7.105, 2.831], [6.151, 1.78, 4.723], [7.691, 4.442, 4.73], [9.228, 7.104, 4.724], [9.231, 1.779, 4.723], [10.765, 4.436, 4.724], [12.306, 7.104, 4.722], [3.077, 1.776, 4.712], [4.616, 4.436, 4.723], [6.155, 7.104, 4.724], [7.691, 0.894, 5.336], [9.225, 3.553, 5.362], [10.765, 6.211, 5.338], [1.544, 0.891, 5.337], [3.075, 3.544, 5.338], [4.618, 6.211, 5.338], [4.609, 0.891, 5.336], [6.156, 3.555, 5.362], [7.691, 6.216, 5.362], [3.075, 3.543, 7.226], [1.542, 0.89, 7.224], [4.61, 0.892, 7.222], [10.763, 6.206, 7.228], [4.618, 6.206, 7.228], [7.689, 0.893, 7.222], [7.694, 6.217, 7.266], [9.222, 3.553, 7.268], [6.157, 3.558, 7.268], [3.075, 5.308, 7.822], [6.144, -0.001, 7.799], [0.005, -0.001, 7.8], [1.533, 2.663, 7.863], [3.078, 0.006, 7.866], [4.616, 2.666, 7.861], [9.234, 5.33, 7.898], [7.686, 2.652, 7.907], [6.151, 5.338, 7.899], [3.073, 5.31, 9.711], [6.153, -0.014, 9.668], [-0.004, -0.012, 9.668], [1.525, 2.653, 9.77], [3.079, 0.014, 9.777], [4.62, 2.666, 9.765], [7.685, 2.638, 9.848], [9.258, 5.348, 9.834], [6.133, 5.359, 9.835], [7.687, 0.81, 10.326], [10.83, 6.245, 10.324], [4.551, 6.242, 10.328], [4.644, 0.89, 10.327], [3.071, 3.527, 10.353], [1.51, 0.874, 10.328], [9.228, 3.554, 10.398], [6.146, 3.571, 10.396], [7.704, 6.242, 10.396], [12.318, 7.162, 12.11], [4.956, 0.912, 12.62], [3.059, 3.338, 12.667], [1.25, 0.782, 12.634], [9.157, 3.586, 12.722], [6.129, 3.809, 12.709], [7.826, 6.369, 12.717], [0.868, 0.404, 16.32], [3.177, 4.412, 16.326], [5.475, 0.417, 16.323], [7.774, 4.413, 16.314], [5.476, 3.073, 17.907], [7.784, 7.071, 17.902], [10.088, 3.074, 17.887], [12.4, 7.076, 17.911], [7.665, 1.68, 20.458], [9.963, 5.623, 20.42], [2.999, 1.666, 20.449], [5.331, 5.678, 20.432], [3.044, 4.33, 22.04], [0.712, 0.316, 22.066], [7.634, 4.358, 22.035], [5.336, 0.308, 21.978]]}}, {"contact_face": "(0001)", "contact_strains_percent": [3.7, 3.7], "area_angstrom2": 57.4, "formula": "C63Bi22Si63", "electron_barrier_eV": 2.11, "hole_barrier_eV": 0.8, "interface_energy_J_per_m2": 1.82, "rough_electron_barrier_at_the_opposite_face_eV": 1.1, "k_mesh": [4, 4, 1], "largest_force_eV_per_angstrom": 0.106, "relaxation_settled": true, "thickest_mixed_layer_angstrom": 0.0, "contact_atoms": 22, "contact_atoms_over_3.6_angstrom_from_the_semiconductors": 12, "structure_from_the_learned_potential": {"lattice_angstrom": [[6.153, 5.329, 0.0], [-7.692, 2.664, 0.0], [-0.05, -1.865, 37.761]], "species": ["Bi", "Bi", "Bi", "Bi", "Bi", "Si", "Si", "Si", "Si", "Si", "Si", "Si", "C", "C", "C", "C", "C", "C", "C", "Si", "Si", "Si", "Si", "Si", "Si", "Si", "C", "C", "C", "C", "C", "C", "C", "Si", "Si", "Si", "Si", "Si", "Si", "Si", "C", "C", "C", "C", "C", "C", "C", "Si", "Si", "Si", "Si", "Si", "Si", "Si", "C", "C", "C", "C", "C", "C", "C", "Si", "Si", "Si", "Si", "Si", "Si", "Si", "C", "C", "C", "C", "C", "C", "C", "Si", "Si", "Si", "Si", "Si", "Si", "Si", "C", "C", "C", "C", "C", "C", "C", "Si", "Si", "Si", "Si", "Si", "Si", "Si", "C", "C", "C", "C", "C", "C", "C", "Si", "Si", "Si", "Si", "Si", "Si", "Si", "C", "C", "C", "C", "C", "C", "C", "Si", "Si", "Si", "Si", "Si", "Si", "Si", "C", "C", "C", "C", "C", "C", "C", "Bi", "Bi", "Bi", "Bi", "Bi", "Bi", "Bi", "Bi", "Bi", "Bi", "Bi", "Bi", "Bi", "Bi", "Bi", "Bi", "Bi"], "cartesian_positions_angstrom": [[-3.079, 1.774, -13.16], [-0.066, 7.345, -13.11], [4.439, 4.27, -13.112], [-1.302, 4.366, -13.113], [1.528, 2.652, -12.715], [-3.075, 1.778, -10.454], [4.605, 4.427, -10.403], [-0.006, 7.122, -10.4], [-1.521, 4.441, -10.402], [1.536, 4.383, -10.379], [-4.667, 4.472, -10.376], [0.053, 1.807, -10.376], [1.541, 6.204, -9.822], [-1.524, 0.897, -9.824], [-3.091, 3.562, -9.824], [-1.538, 6.219, -9.779], [3.084, 3.561, -9.709], [-0.01, 3.559, -9.707], [-6.153, 3.544, -9.705], [1.542, 6.212, -7.893], [-1.533, 0.896, -7.894], [-3.084, 3.556, -7.894], [-1.538, 6.219, -7.875], [3.08, 3.554, -7.84], [-0.001, 3.557, -7.839], [-6.154, 3.552, -7.838], [-1.548, 2.666, -7.262], [-4.61, 2.657, -7.261], [3.082, 5.338, -7.262], [6.145, 5.329, -7.252], [0.004, 5.338, -7.251], [-3.07, 5.325, -7.252], [1.539, 2.666, -7.231], [-4.611, 2.662, -5.354], [-3.073, 5.326, -5.349], [-1.542, 2.665, -5.354], [0.004, 5.335, -5.349], [-0.004, 0.001, -5.35], [1.54, 2.666, -5.34], [3.08, 5.334, -5.354], [-6.152, 3.55, -4.724], [3.08, 3.556, -4.724], [-3.077, 3.551, -4.723], [-1.538, 6.218, -4.723], [-1.538, 0.891, -4.723], [-0.002, 3.555, -4.724], [1.542, 6.217, -4.723], [-6.153, 3.553, -2.831], [3.077, 3.553, -2.831], [-3.077, 3.553, -2.831], [-1.538, 6.217, -2.831], [-1.538, 0.888, -2.831], [0.0, 3.553, -2.831], [1.538, 6.217, -2.831], [0.0, 1.776, -2.204], [1.538, 4.441, -2.204], [-4.615, 4.441, -2.204], [4.615, 4.441, -2.204], [-3.077, 1.776, -2.204], [-1.538, 4.441, -2.204], [0.0, 7.105, -2.204], [0.0, 1.776, -0.317], [1.538, 4.441, -0.317], [-4.615, 4.441, -0.317], [4.615, 4.441, -0.317], [-3.077, 1.776, -0.317], [-1.538, 4.441, -0.317], [0.0, 7.105, -0.317], [-4.615, 2.664, 0.307], [-3.077, 5.329, 0.307], [-1.538, 2.664, 0.307], [0.0, 5.329, 0.307], [0.0, 0.0, 0.307], [1.538, 2.664, 0.307], [3.077, 5.329, 0.307], [-4.615, 2.664, 2.2], [-3.077, 5.329, 2.2], [-1.538, 2.664, 2.2], [0.0, 5.329, 2.2], [0.0, 0.0, 2.2], [1.538, 2.664, 2.2], [3.077, 5.329, 2.2], [0.0, 1.776, 2.831], [1.538, 4.441, 2.831], [-4.615, 4.441, 2.831], [4.615, 4.441, 2.831], [-3.077, 1.776, 2.831], [-1.538, 4.441, 2.831], [0.0, 7.105, 2.831], [0.002, 1.771, 4.728], [1.536, 4.442, 4.722], [-4.619, 4.438, 4.728], [4.613, 4.435, 4.722], [-3.072, 1.774, 4.722], [-1.539, 4.439, 4.723], [0.002, 7.107, 4.728], [-6.153, 3.55, 5.37], [3.067, 3.552, 5.346], [-3.08, 3.549, 5.34], [-1.538, 6.218, 5.34], [-1.536, 0.877, 5.346], [0.002, 3.548, 5.341], [1.544, 6.222, 5.346], [-3.082, 3.546, 7.234], [-1.538, 6.219, 7.233], [0.004, 3.546, 7.234], [-1.534, 0.87, 7.243], [3.061, 3.551, 7.243], [1.548, 6.225, 7.243], [-6.154, 3.549, 7.285], [-1.538, 2.649, 7.81], [-3.087, 5.33, 7.81], [0.009, 5.331, 7.81], [3.076, 5.324, 7.872], [1.529, 2.665, 7.901], [-1.538, 7.98, 7.901], [-4.607, 2.666, 7.902], [-1.536, 2.656, 9.702], [-3.081, 5.324, 9.702], [0.001, 5.329, 9.702], [3.076, 5.325, 9.788], [1.508, 2.678, 9.85], [-1.539, 7.954, 9.85], [-4.584, 2.677, 9.851], [-1.54, 6.147, 10.312], [-0.057, 3.582, 10.311], [-3.018, 3.58, 10.313], [-1.542, 0.896, 10.366], [1.529, 6.204, 10.366], [3.088, 3.545, 10.366], [-6.154, 3.548, 10.407], [-1.539, 4.427, 12.176], [3.301, 3.477, 12.688], [-1.595, 1.109, 12.69], [1.373, 6.047, 12.691], [-6.152, 3.546, 12.728], [-3.615, 2.583, 15.967], [-2.098, 7.023, 15.962], [0.988, 3.492, 15.96], [3.042, 5.252, 17.489], [-1.571, 4.368, 17.483], [-6.191, 3.481, 17.451], [-4.135, 5.253, 19.923], [-1.068, 1.705, 19.921], [0.47, 6.132, 19.925], [-3.632, 2.585, 21.433], [-2.089, 7.034, 21.434], [0.991, 3.468, 21.436]]}, "structure_relaxed_in_r2scan": {"lattice_angstrom": [[6.153, 5.329, 0.0], [-7.692, 2.664, 0.0], [-0.043, -1.858, 37.662]], "species": ["Bi", "Bi", "Bi", "Bi", "Bi", "Si", "Si", "Si", "Si", "Si", "Si", "Si", "C", "C", "C", "C", "C", "C", "C", "Si", "Si", "Si", "Si", "Si", "Si", "Si", "C", "C", "C", "C", "C", "C", "C", "Si", "Si", "Si", "Si", "Si", "Si", "Si", "C", "C", "C", "C", "C", "C", "C", "Si", "Si", "Si", "Si", "Si", "Si", "Si", "C", "C", "C", "C", "C", "C", "C", "Si", "Si", "Si", "Si", "Si", "Si", "Si", "C", "C", "C", "C", "C", "C", "C", "Si", "Si", "Si", "Si", "Si", "Si", "Si", "C", "C", "C", "C", "C", "C", "C", "Si", "Si", "Si", "Si", "Si", "Si", "Si", "C", "C", "C", "C", "C", "C", "C", "Si", "Si", "Si", "Si", "Si", "Si", "Si", "C", "C", "C", "C", "C", "C", "C", "Si", "Si", "Si", "Si", "Si", "Si", "Si", "C", "C", "C", "C", "C", "C", "C", "Bi", "Bi", "Bi", "Bi", "Bi", "Bi", "Bi", "Bi", "Bi", "Bi", "Bi", "Bi", "Bi", "Bi", "Bi", "Bi", "Bi"], "cartesian_positions_angstrom": [[-3.012, 1.801, -13.154], [-0.06, 7.332, -13.118], [4.487, 4.277, -13.129], [-1.315, 4.344, -13.118], [1.438, 2.584, -12.664], [-3.072, 1.781, -10.44], [4.609, 4.428, -10.395], [-0.004, 7.121, -10.388], [-1.523, 4.44, -10.393], [1.538, 4.39, -10.385], [-4.67, 4.472, -10.384], [0.047, 1.806, -10.382], [1.543, 6.204, -9.823], [-1.524, 0.895, -9.823], [-3.093, 3.563, -9.826], [-1.536, 6.216, -9.781], [3.088, 3.564, -9.718], [-0.012, 3.561, -9.712], [-6.157, 3.539, -9.708], [1.542, 6.213, -7.892], [-1.532, 0.892, -7.895], [-3.084, 3.556, -7.895], [-1.537, 6.218, -7.875], [3.082, 3.557, -7.849], [-0.002, 3.558, -7.845], [-6.154, 3.549, -7.843], [-1.547, 2.664, -7.26], [-4.609, 2.658, -7.256], [3.081, 5.339, -7.258], [6.146, 5.327, -7.247], [0.004, 5.339, -7.248], [-3.071, 5.324, -7.25], [1.54, 2.666, -7.233], [-4.611, 2.662, -5.354], [-3.073, 5.325, -5.351], [-1.543, 2.663, -5.355], [0.003, 5.335, -5.35], [-0.005, -0.001, -5.35], [1.539, 2.665, -5.344], [3.078, 5.334, -5.355], [-6.153, 3.55, -4.726], [3.08, 3.555, -4.726], [-3.077, 3.552, -4.724], [-1.538, 6.217, -4.723], [-1.539, 0.89, -4.723], [-0.003, 3.554, -4.727], [1.541, 6.218, -4.723], [-6.153, 3.553, -2.831], [3.077, 3.553, -2.831], [-3.077, 3.553, -2.831], [-1.538, 6.217, -2.831], [-1.538, 0.888, -2.831], [0.0, 3.553, -2.831], [1.538, 6.217, -2.831], [0.0, 1.776, -2.204], [1.538, 4.441, -2.204], [-4.615, 4.441, -2.204], [4.615, 4.441, -2.204], [-3.077, 1.776, -2.204], [-1.538, 4.441, -2.204], [0.0, 7.105, -2.204], [0.0, 1.776, -0.317], [1.538, 4.441, -0.317], [-4.615, 4.441, -0.317], [4.615, 4.441, -0.317], [-3.077, 1.776, -0.317], [-1.538, 4.441, -0.317], [0.0, 7.105, -0.317], [-4.615, 2.664, 0.307], [-3.077, 5.329, 0.307], [-1.538, 2.664, 0.307], [0.0, 5.329, 0.307], [0.0, 0.0, 0.307], [1.538, 2.664, 0.307], [3.077, 5.329, 0.307], [-4.615, 2.664, 2.2], [-3.077, 5.329, 2.2], [-1.538, 2.664, 2.2], [0.0, 5.329, 2.2], [0.0, 0.0, 2.2], [1.538, 2.664, 2.2], [3.077, 5.329, 2.2], [0.0, 1.776, 2.831], [1.538, 4.441, 2.831], [-4.615, 4.441, 2.831], [4.615, 4.441, 2.831], [-3.077, 1.776, 2.831], [-1.538, 4.441, 2.831], [0.0, 7.105, 2.831], [0.002, 1.771, 4.728], [1.537, 4.444, 4.721], [-4.62, 4.439, 4.726], [4.612, 4.436, 4.721], [-3.072, 1.774, 4.721], [-1.538, 4.44, 4.724], [0.002, 7.107, 4.727], [-6.153, 3.55, 5.37], [3.067, 3.553, 5.346], [-3.08, 3.549, 5.34], [-1.538, 6.219, 5.342], [-1.535, 0.876, 5.346], [0.003, 3.55, 5.341], [1.545, 6.222, 5.347], [-3.082, 3.547, 7.229], [-1.537, 6.22, 7.233], [0.005, 3.549, 7.232], [-1.533, 0.872, 7.239], [3.062, 3.551, 7.239], [1.546, 6.225, 7.241], [-6.154, 3.55, 7.281], [-1.54, 2.649, 7.812], [-3.088, 5.331, 7.816], [0.011, 5.335, 7.823], [3.076, 5.325, 7.872], [1.528, 2.666, 7.901], [-1.538, 7.981, 7.902], [-4.605, 2.667, 7.904], [-1.532, 2.657, 9.685], [-3.079, 5.33, 9.691], [-0.006, 5.327, 9.706], [3.077, 5.323, 9.78], [1.504, 2.679, 9.839], [-1.538, 7.954, 9.842], [-4.586, 2.68, 9.84], [-1.543, 6.148, 10.337], [-0.062, 3.582, 10.33], [-3.016, 3.583, 10.331], [-1.541, 0.898, 10.364], [1.529, 6.205, 10.369], [3.088, 3.543, 10.361], [-6.153, 3.552, 10.408], [-1.61, 4.367, 12.139], [3.281, 3.449, 12.667], [-1.586, 1.078, 12.673], [1.397, 6.08, 12.672], [-6.114, 3.561, 12.712], [-3.604, 2.594, 15.886], [-2.069, 6.993, 15.86], [0.977, 3.464, 15.876], [3.057, 5.242, 17.429], [-1.563, 4.354, 17.475], [-6.194, 3.466, 17.434], [-4.135, 5.292, 19.885], [-1.064, 1.749, 19.893], [0.461, 6.16, 19.904], [-3.645, 2.63, 21.446], [-2.101, 7.078, 21.465], [0.999, 3.505, 21.468]]}}], "notes_on_the_results": {"notes": ["the search could add or remove atoms at the chemical potentials given, as if from a reservoir, and the interface energy includes what that gained; had the two crystals been their only source, with pure elements left over, the same cells would give 1.93 J/m², or less if those elements reacted in turn"]}, "run_times": ["structure search with the learned potential PET-MAD, 3 runs (137 to 192 atoms): 616 to 1,314 s each on 16 vCPUs (AMD EPYC).", "r²SCAN relaxation in our DFT code, 3 runs (137 to 192 atoms): 112 to 290 s each on 16 vCPUs (AMD EPYC, Intel Xeon).", "r²SCAN single point in our DFT code (137 atoms): 281 s on 16 vCPUs (AMD EPYC).", "r²SCAN single point in our DFT code, 2 runs (148 to 192 atoms): 135 to 220 s each on 16 vCPUs (AMD EPYC)."]}